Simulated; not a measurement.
{"film": "amorphous In–Zn oxide (In:Zn = 2:1)", "defect": "one H in an oxygen vacancy", "method": "Plane-wave PAW DFT in VASP 6.6.1, with the potentials In_d, Ga_d_GW, Zn, O and H, at 450 eV, in a periodic amorphous cell of about 72 metal atoms, made self-consistent at the one k-point (¼, ¼, ¼). Each run begins with a rough one in PBEsol, which in a charged cell gives a BRMIX warning, as it starts from neutral atoms. Every run is a single point at a structure that r²SCAN relaxed in our DFT code, in a cell that a learned potential had quenched. A defect's structure is a minimum from a search about one site. It needn't be the lowest there, nor its charge the stable one. The cell has one defect for about 100 O, and a uniform background cancels any charge. Its O are matched to the perfect film's by the least movement, which also names any vacant site, and a distance from the defect is from the nearest of that site and its H. r²SCAN and LAK are meta-GGAs, and HSE06 is a screened hybrid. A quadrupole coupling, as NMR sees it, is C_Q = eQV_zz/h, where V_zz is the largest principal value in size of the electric field gradient at the nucleus, with the atoms at rest and no spin. η is that tensor's asymmetry, from 0 to 1, and near 1 the sign of C_Q means little. Q is 2.85783 for ²H, −25.58 for ¹⁷O, 772 for ¹¹⁵In, 107 for ⁷¹Ga and 122 for ⁶⁷Zn, in mb (Pyykkö, Mol. Phys. 116, 1328, 2018), the last good to 8%. The cores are frozen, so their polarisation is left out. The atoms described are any H, any hydroxyl's O, the nearest metal to any H on metal and, where electrons are trapped, the nearby metal or pair of metals whose spheres gain most s electrons in r²SCAN. Beside an H, those must also match the metals that hold the electrons in our DFT code. If that leaves no O or no metal, the most changed one is added, which is that within 4 Å whose 1s level the defect moves most, up or down. In, Ga and Zn count as bonded to O within 2.65, 2.35 and 2.5 Å, and to H within 2.45, 2.2 and 2.25, and H to O within 1.3.", "film's_making": "The film is modelled by 8 cubic, periodic and stoichiometric cells of 168 atoms, with no surface and no hydrogen of their own. A learned potential cooled each from a melt, at 30 K/ps from 1,900 to 700 K, at no pressure. Most compositions were cooled more slowly, but those like this one then tend to crystallise. r²SCAN relaxed the cells to zero pressure, though a cube keeps a shear stress of about 1 GPa, and aged them: it put a vacancy (neutral, and +2) or a proton at each O, or a hydride beside each metal atom, relaxed, undid that and relaxed again, and kept any form that was over 0.04 eV lower with no O–O or metal–metal bond. A wider search can still find lower ones. A sputtered or ALD film isn't made so, and its structure may differ.", "known_errors": "Against PySCF's r²SCAN with all electrons in 11 small molecules, the gradients at In, Ga and Zn were on average 10 to 12% too small with the usual potentials, and 2 to 4% with semicore ones, which free the next s and p shells. With either they were about 4% too small at O, and 3% too large at H. In four cells of amorphous InGaZnO₄, semicore potentials raised In's by 10%, Ga's by 9% and Zn's by 4%. No value here is corrected for that. In five defects' cells with the usual potentials, a cutoff of 600 eV or four k-points moved an element's in r²SCAN by under 1% on average. No larger cell was tried, and no second code has repeated a film.", "lab_check": "Against seven measured couplings of Zn, Ga and O in crystalline oxides and hydroxides, r²SCAN's median miss was 20%, which misses our bar of 15%, LAK's 20% and HSE06's 18%. r²SCAN's were 20 to 26% too small at three Ga, 43% at the one Zn, and up to 17% too large at three O. With semicore potentials, which we tried afterwards, its median miss was 18%. We found none at In or H, or in a film.", "series": "Quadrupole couplings: single H atoms in oxygen vacancies in amorphous In–Zn oxide (In:Zn = 2:1)", "cell": {"name": "cell 5, site 141", "atoms_with_no_defect": "In48 Zn24 O96", "side_Å": 12.98, "film's_density_g/cm³": 6.48}, "charge": "−1", "hydrogen_is": "H on metal", "metals_about_the_vacant_site_in_the_perfect_film": "In2Zn2", "atoms_within_4_Å_of_the_defect_or_described_below,_by_their_numbers_in_this_cell,_xyz_in_Å": "the vacant site: -0.27 0.01 0.72; H 167: 0.00 0.00 0.00; Zn 67: -0.86 0.12 -1.37; Zn 54: 1.20 -1.15 -0.16; O 144: -1.44 1.66 1.34; In 13: -2.03 -0.52 2.38; In 45: 0.51 1.45 2.60; O 78: -0.26 -0.32 3.41; O 84: -2.10 -1.42 -1.05; O 153: 2.55 -0.11 -1.09; O 141: 1.57 -1.93 1.58; O 119: 2.33 0.91 1.83; O 95: 0.57 -2.96 -0.99; O 114: -0.01 0.07 -3.21; In 42: -0.32 3.23 0.39; O 163: -2.01 1.58 -2.02; O 105: -3.84 -0.45 1.47; O 134: -1.24 -3.53 1.14; In 9: 3.46 1.35 0.10; Zn 57: 1.22 -1.67 3.76; In 24: 2.12 0.29 -3.27; O 136: -2.82 1.15 3.52; In 35: -1.63 -3.49 -0.94", "about_this_form": ["This form is a minimum in r²SCAN, but not in HSE06. Relaxing it in HSE06 in our DFT code led to another structure, with a move of 0.7 Å. All values here, HSE06's included, are at r²SCAN's structure.", "A wider search in r²SCAN has since found a lower form at this site and charge.", "In r²SCAN this form's highest filled level lies over the conduction edge or within 0.3 eV of it, so in a larger cell the band may take its electrons.", "Its H is bonded as at charge +1, and metals nearby trap the two further electrons. Except in Ga-rich films with no In, such forms nearly always lie over their site's form at +1 in HSE06, even with the Fermi level at the conduction edge.", "The film doesn't go back once this defect is undone, so its changes include a lasting rearrangement."], "nuclei": [{"nucleus": "²H of atom 167", "is": "an H on metal", "neighbours_(and_how_many_O_each_metal_has)": "Zn at 1.62 Å (3 O), Zn at 1.67 Å (3 O); nearest O at 2.57 and 2.75 Å", "C_Q_MHz": {"r²SCAN": 0.055, "LAK": 0.056, "HSE06": 0.057}, "η": {"r²SCAN": 0.77, "LAK": 0.78, "HSE06": 0.76}}, {"nucleus": "¹⁷O of atom 134", "is": "the most changed O within 4 Å", "neighbours_(and_how_many_O_each_metal_has)": "In at 2.06 Å (6 O), In at 2.09 Å (6 O), In at 2.12 Å (6 O)", "from_the_defect_Å": 3.69, "in_the_perfect_film": "In at 2.14 Å (5 O), In at 2.16 Å (6 O), In at 2.17 Å (5 O), In at 2.17 Å (6 O)", "moved_from_there_Å": 0.32, "in_the_perfect_film_in_r²SCAN": {"C_Q_MHz": -1.82, "η": 0.99}, "C_Q_MHz": {"r²SCAN": 3.41, "LAK": 3.05, "HSE06": 3.69}, "η": {"r²SCAN": 0.84, "LAK": 0.86, "HSE06": 0.83}}, {"nucleus": "⁶⁷Zn of atom 67", "is": "the nearest metal to an H on metal", "neighbours": "O at 1.97, 2.00 and 2.03 Å; H at 1.62 Å; nearest metal Zn at 2.70 Å", "from_the_defect_Å": 1.62, "in_the_perfect_film": "O at 1.89, 1.93, 2.01 and 2.04 Å; nearest metal Zn at 3.07 Å", "moved_from_there_Å": 0.94, "in_the_perfect_film_in_r²SCAN": {"C_Q_MHz": 43.8, "η": 0.53}, "C_Q_MHz": {"r²SCAN": -18.4, "LAK": -18.8, "HSE06": -19.4}, "η": {"r²SCAN": 0.6, "LAK": 0.6, "HSE06": 0.58}}, {"nucleus": "¹¹⁵In of atom 42", "is": "a metal with a share of the trapped electrons", "neighbours": "O at 2.14, 2.15 and 2.22 Å; nearest metal Zn at 2.69 Å", "from_the_defect_Å": 3.23, "in_the_perfect_film": "O at 2.08, 2.14, 2.17, 2.23, 2.30 and 2.32 Å; nearest metal In at 3.06 Å", "moved_from_there_Å": 1.92, "s_electrons_gained_in_r²SCAN": 0.27, "in_the_perfect_film_in_r²SCAN": {"C_Q_MHz": -200, "η": 0.22}, "C_Q_MHz": {"r²SCAN": 222, "LAK": 229, "HSE06": 236}, "η": {"r²SCAN": 0.78, "LAK": 0.87, "HSE06": 0.8}}], "other_atoms_within_4_Å": {"columns": "the atom (and its neighbours), its distance from the defect in Å, C_Q in MHz in the perfect film in r²SCAN, the same here in r²SCAN, LAK and HSE06, and η here in r²SCAN", "rows": ["Zn 54 (3 O and 1 H, was 4 O) 1.67 20.3 -15.9 -16.1 -16.3 0.86", "O 144 (In4, was In3Zn) 2.11 3.51 5.10 4.81 5.42 0.42", "In 13 (5 O) 2.48 156 400 395 424 0.88", "In 45 (5 O) 2.49 -212 242 240 253 0.65", "O 78 (In3Zn) 2.71 0.90 -1.84 -1.72 -1.89 0.82", "O 84 (In2Zn2) 2.75 2.62 2.31 2.24 2.38 0.62", "O 153 (In3Zn) 2.77 2.65 2.28 2.14 2.39 0.67", "O 141 (In2Zn2) 2.81 1.91 1.43 1.42 1.39 0.18", "O 119 (In3) 2.97 3.49 5.25 4.93 5.46 0.53", "O 95 (In3Zn) 3.17 1.81 2.28 2.08 2.41 0.51", "O 114 (In3Zn) 3.21 2.71 2.61 2.36 2.80 0.72", "O 163 (In3Zn) 3.25 0.85 1.97 1.82 2.08 0.53", "O 105 (In4, was In3) 3.67 2.99 2.83 2.65 2.99 0.82", "In 9 (5 O) 3.71 124 151 149 156 0.69", "Zn 57 (5 O) 3.78 14.8 16.7 17.3 16.8 0.69", "In 24 (6 O) 3.90 143 185 183 195 0.47", "O 136 (In4) 3.95 2.57 3.82 3.44 4.11 0.52", "In 35 (6 O) 3.96 201 213 211 224 0.69"]}, "run_times": ["r²SCAN ground state, with core levels and field gradients, in VASP, 2 runs (168 atoms): 639 to 785 s each on 16 vCPUs (AMD EPYC, Intel Xeon).", "LAK ground state, with core levels and field gradients, in VASP (168 atoms): 890 s on 16 vCPUs (AMD EPYC).", "HSE06 ground state, with core levels and field gradients, in VASP (168 atoms): 3,844 s on 16 vCPUs (AMD EPYC)."]}